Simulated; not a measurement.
{"material": "LaSi on β-Ga₂O₃(001)", "family": "contacts to zinc oxide and gallium oxide", "design": {"semiconductor": "beta-Ga2O3", "face": "(001)", "contact": "LaSi"}, "name": "LaSi on β-Ga₂O₃(001)", "semiconductor": "beta-Ga2O3", "semiconductor_face": "(001)", "contact": "LaSi", "contact_structure": "FeB type", "contact_space_group": "Pnma", "spin": "none, so any magnetic order is left out", "terminating_element": null, "segregated_element": null, "method": "Periodic cells of alternating semiconductor and contact, each with two interfaces and its own orientation of the contact, which takes the strain. The learned potential PET-MAD chose each cell's endings and arrangement. The DFT code then relaxed all but the semiconductor's middle in r²SCAN (PAW, 480 eV). A barrier joins r²SCAN's Fermi level to the bulk's HSE06 band edges through the electrostatic potential in that middle. It and the interface energy are means of the cell's two interfaces. The interface energy is against the bulk semiconductor and the strained contact, whose strain energy is the learned potential's, at the chemical potentials given, which are in the middle of any range that is left free, and against the pure element for any added atoms. That with no reservoir has each cell at the potentials that favour it least, of those that the two crystals allow. A relaxation has settled once its forces are under 0.12 eV/Å and the next step promises under 0.03 eV, or once they are under 0.35 eV/Å and two steps have gained under 0.03 eV.", "check_against_measurements": {"summary": "This method failed its comparison with measurements on such contacts. Against published electron barriers of 28 contacts on ZnO and β-Ga₂O₃, it was 0.57 eV off (root mean square), and 0.28 eV too low on average. The difference between two contacts was 0.75 eV off, which is worse than the 0.25 eV of predicting none, as it makes barriers vary with the metal far more than measured ones do. Compounds and interface energies are unchecked. That comparison came before the search was made to favour stoichiometric faces, and a rerun of most of its cases was still worse than predicting none. The calculated gaps of ZnO and β-Ga₂O₃ are only 2.50 and 4.19 eV, against a measured 3.35 (as quoted in Allen's thesis, University of Canterbury, 2008) and 4.88 (as quoted by Mock et al., Physical Review B 96, 245205, 2017), so hole barriers are probably too low. So these values are this method's, and aren't known to be a real contact's.", "properties": {}}, "notes": ["every interface is clean and at 0 K; the search lets the outer 3 to 4 Å of each crystal mix, which for a reactive metal can take up most or all of the contact, as that may be only 11 Å thick", "the search is short and can miss the lowest arrangement, and the barriers have no image lowering or band bending", "the k-mesh is shifted to leave out the zone's centre, so states at a band's very edge aren't sampled; a negative barrier means that the Fermi level lies in the band, and its size is rough", "in choosing the cells, any more or less O than a stoichiometric face has was priced at whichever end of the semiconductor's range of chemical potentials favours it least"], "caution": "Some of these results are doubtful; see the notes after them.", "electron_barrier_eV": -0.11, "hole_barrier_eV": 4.3, "hse06_band_gap_eV": 4.19, "interface_energy_J_per_m2": -3.23, "interface_energy_with_no_reservoir_J_per_m2": -0.93, "values_are": "means over the cells", "cells_without_a_result": 0, "barrier_standard_error_eV": 0.19, "barrier_standard_error_is": "from the 0.27 eV by which such a contact's cells usually scatter", "chemical_potentials_against_the_elements_eV": {"Ga": -2.61, "O": -1.74, "La": -0.8, "Si": -0.8}, "cells": [{"contact_face": "(100)", "contact_strains_percent": [1.8, 0.1], "area_angstrom2": 74.5, "formula": "Ga65La29O107Si24", "electron_barrier_eV": -0.14, "hole_barrier_eV": 4.32, "interface_energy_J_per_m2": -3.19, "rough_electron_barriers_at_the_semiconductors_upper_and_lower_faces_from_the_field_in_its_middle_eV": [-0.19, -0.08], "k_mesh": [4, 2, 1], "largest_force_eV_per_angstrom": 0.071, "relaxation_settled": true, "thickest_mixed_layer_angstrom": 2.1, "contact_atoms": 53, "contact_atoms_over_3.6_angstrom_from_the_semiconductors": 28, "structure_from_the_learned_potential": {"lattice_angstrom": [[-6.077, 0.0, 0.0], [0.0, -12.256, 0.0], [-2.122, -5.79, 42.731]], "species": ["Si", "Si", "Si", "Si", "Si", "Si", "O", "La", "Ga", "La", "La", "La", "La", "O", "O", "O", "O", "O", "O", "O", "O", "Ga", "Ga", "Ga", "O", "Ga", "O", "O", "O", "Ga", "Ga", "Ga", "Ga", "O", "O", "O", "O", "O", "O", "O", "O", "Ga", "Ga", "Ga", "Ga", "O", "O", "O", "O", "Ga", "Ga", "Ga", "Ga", "O", "O", "O", "O", "O", "O", "O", "O", "Ga", "Ga", "Ga", "Ga", "O", "O", "O", "O", "Ga", "Ga", "Ga", "Ga", "O", "O", "O", "O", "O", "O", "O", "O", "Ga", "Ga", "Ga", "Ga", "O", "O", "O", "O", "Ga", "Ga", "Ga", "Ga", "O", "O", "O", "O", "O", "O", "O", "O", "Ga", "Ga", "Ga", "Ga", "O", "O", "O", "O", "Ga", "Ga", "Ga", "Ga", "O", "O", "O", "O", "O", "O", "O", "O", "Ga", "Ga", "Ga", "Ga", "O", "O", "O", "O", "Ga", "Ga", "Ga", "Ga", "O", "O", "O", "O", "O", "O", "O", "O", "Ga", "Ga", "Ga", "Ga", "O", "O", "O", "O", "Ga", "Ga", "Ga", "Ga", "O", "O", "O", "O", "O", "O", "O", "O", "Ga", "Ga", "Ga", "Ga", "O", "O", "O", "O", "Ga", "Ga", "Ga", "Ga", "O", "O", "O", "O", "O", "O", "O", "La", "La", "La", "La", "O", "La", "O", "La", "O", "Si", "Si", "Si", "Si", "Si", "Si", "La", "La", "La", "La", "La", "La", "Si", "Si", "Si", "Si", "Si", "Si", "La", "La", "La", "La", "La", "La", "Si", "Si", "Si", "Si", "Si", "Si", "La", "La", "La", "La", "La", "La"], "cartesian_positions_angstrom": [[-5.061, -0.689, -15.405], [-5.535, -8.719, -15.312], [-5.398, -4.681, -15.246], [-3.902, -2.761, -14.987], [-4.163, -10.682, -14.753], [-4.034, -6.713, -14.73], [-1.668, -0.285, -13.722], [-0.782, -2.464, -13.6], [-3.512, -8.728, -13.308], [-0.655, -6.917, -12.765], [-0.516, -10.795, -12.584], [-3.62, -0.715, -12.494], [-3.906, -4.568, -12.321], [-4.936, -8.615, -12.0], [-1.812, -8.806, -11.992], [-5.368, -2.477, -11.852], [-2.479, -2.666, -11.813], [-2.346, -5.92, -11.234], [-5.641, -5.879, -10.864], [-1.722, -12.027, -10.803], [-4.792, -11.936, -10.808], [-4.739, -8.892, -10.186], [-1.738, -8.907, -10.117], [-5.705, -2.774, -10.081], [-0.198, -9.911, -9.988], [-2.608, -2.808, -9.964], [-4.172, -3.852, -9.879], [-3.239, -9.865, -9.816], [-1.111, -3.806, -9.734], [-1.287, -5.697, -9.693], [-0.14, -11.826, -9.526], [-3.153, -11.746, -9.52], [-4.517, -5.679, -9.318], [-1.458, -7.514, -8.951], [-4.516, -7.568, -8.898], [-6.054, -1.419, -8.884], [-3.041, -1.401, -8.881], [-2.974, -5.536, -8.171], [-1.544, -11.635, -8.126], [-4.581, -11.636, -8.132], [-6.03, -5.539, -8.108], [-4.586, -1.25, -7.407], [-2.992, -7.399, -7.412], [-6.045, -7.414, -7.391], [-1.556, -1.239, -7.378], [-4.593, -3.198, -7.232], [-6.043, -9.32, -7.222], [-1.574, -3.168, -7.17], [-2.991, -9.302, -7.168], [-4.517, -10.29, -6.813], [-3.076, -4.184, -6.813], [-1.481, -10.295, -6.797], [-0.048, -4.145, -6.804], [-4.521, -7.062, -6.291], [-3.075, -0.917, -6.277], [-1.486, -7.058, -6.291], [-0.024, -0.931, -6.282], [-4.554, -10.762, -5.064], [-3.048, -4.652, -5.066], [-1.511, -10.777, -5.056], [-0.008, -4.641, -5.064], [-4.557, -7.505, -4.484], [-3.038, -1.377, -4.484], [-1.519, -7.505, -4.484], [0.0, -1.377, -4.484], [-4.557, -2.371, -4.196], [-3.038, -8.498, -4.196], [-1.519, -2.371, -4.196], [0.0, -8.498, -4.196], [-4.557, -4.28, -3.866], [-3.038, -10.408, -3.866], [-1.519, -4.28, -3.866], [0.0, -10.408, -3.866], [-4.557, -6.171, -3.178], [-3.038, -0.043, -3.178], [-1.519, -6.171, -3.178], [0.0, -0.043, -3.178], [-4.557, -10.242, -2.462], [-3.038, -4.115, -2.462], [-1.519, -10.242, -2.462], [0.0, -4.115, -2.462], [-4.557, -12.133, -1.775], [-3.038, -6.005, -1.775], [-1.519, -12.133, -1.775], [0.0, -6.005, -1.775], [-4.557, -1.787, -1.445], [-3.038, -7.915, -1.445], [-1.519, -1.787, -1.445], [0.0, -7.915, -1.445], [-4.557, -8.908, -1.156], [-3.038, -2.78, -1.156], [-1.519, -8.908, -1.156], [0.0, -2.78, -1.156], [-4.557, -5.652, -0.616], [-3.038, -11.78, -0.616], [-1.519, -5.652, -0.616], [0.0, -11.78, -0.616], [-4.557, -9.376, 0.616], [-3.038, -3.248, 0.616], [-1.519, -9.376, 0.616], [0.0, -3.248, 0.616], [-4.557, -6.119, 1.156], [-3.038, -12.247, 1.156], [-1.519, -6.119, 1.156], [0.0, -12.247, 1.156], [-4.557, -0.985, 1.445], [-3.038, -7.113, 1.445], [-1.519, -0.985, 1.445], [0.0, -7.113, 1.445], [-4.557, -2.894, 1.775], [-3.038, -9.022, 1.775], [-1.519, -2.894, 1.775], [0.0, -9.022, 1.775], [-4.557, -4.785, 2.462], [-3.038, -10.913, 2.462], [-1.519, -4.785, 2.462], [0.0, -10.913, 2.462], [-4.557, -8.857, 3.178], [-3.038, -2.729, 3.178], [-1.519, -8.857, 3.178], [0.0, -2.729, 3.178], [-4.557, -10.747, 3.866], [-3.038, -4.619, 3.866], [-1.519, -10.747, 3.866], [0.0, -4.619, 3.866], [-4.557, -0.401, 4.196], [-3.038, -6.529, 4.196], [-1.519, -0.401, 4.196], [0.0, -6.529, 4.196], [-4.557, -7.522, 4.484], [-3.038, -1.394, 4.484], [-1.519, -7.522, 4.484], [0.0, -1.394, 4.484], [-4.559, -4.23, 5.042], [-3.032, -10.411, 5.08], [-1.526, -4.236, 5.044], [0.005, -10.396, 5.06], [-4.57, -7.981, 6.29], [-3.027, -1.833, 6.285], [-1.544, -8.025, 6.251], [0.02, -1.846, 6.275], [-6.048, -10.862, 6.808], [-1.549, -4.723, 6.794], [-4.584, -4.699, 6.797], [-3.001, -10.863, 6.843], [-0.019, -5.697, 7.104], [-3.076, -5.691, 7.149], [-4.533, -11.833, 7.231], [-1.48, -11.846, 7.237], [-0.036, -7.6, 7.371], [-1.5, -1.536, 7.389], [-3.043, -7.602, 7.398], [-4.549, -1.517, 7.417], [-1.537, -3.393, 8.128], [-6.089, -9.5, 8.14], [-4.564, -3.387, 8.146], [-3.06, -9.508, 8.195], [-1.525, -7.354, 8.697], [-0.049, -1.398, 8.857], [-3.128, -1.36, 8.894], [-4.562, -7.461, 8.9], [-4.593, -9.385, 9.359], [-2.988, -3.197, 9.514], [-6.032, -3.255, 9.579], [-1.507, -9.305, 9.693], [-5.94, -5.139, 9.836], [-4.975, -11.245, 9.949], [-2.914, -5.103, 9.947], [-1.967, -11.317, 9.989], [-0.45, -0.05, 10.008], [-1.369, -6.128, 10.022], [-3.475, -0.088, 10.18], [-4.447, -6.133, 10.183], [-1.44, -3.004, 10.821], [-4.457, -3.041, 10.848], [-4.229, -9.075, 11.172], [-0.411, -0.401, 11.825], [-1.314, -6.426, 11.872], [-3.771, -0.412, 11.973], [-4.202, -6.277, 12.01], [-2.594, -4.364, 12.46], [-5.271, -10.627, 12.539], [-2.61, -8.269, 12.565], [-5.459, -2.237, 12.783], [-1.23, -10.012, 13.102], [-2.09, -12.198, 13.399], [-0.665, -4.071, 13.696], [-5.776, -6.177, 13.678], [-6.07, -0.387, 14.61], [-3.239, -2.22, 15.143], [-2.846, -6.426, 15.21], [-3.505, -10.461, 15.302], [-4.686, -0.312, 15.647], [-4.414, -8.268, 15.603], [-4.124, -4.398, 15.667], [-1.335, -8.511, 16.734], [-1.351, -0.234, 16.886], [-1.16, -4.177, 16.5], [-4.375, -6.349, 18.006], [-4.455, -10.448, 18.137], [-4.382, -2.308, 18.079], [-1.346, -6.338, 19.072], [-1.378, -10.439, 19.21], [-1.35, -2.337, 19.147], [-6.117, -8.364, 19.73], [-6.125, -0.27, 19.78], [-6.078, -4.358, 19.708], [-2.996, -8.367, 20.937], [-3.003, -0.259, 20.949], [-2.986, -4.345, 20.944], [-6.027, -6.36, 22.125], [-6.042, -10.425, 22.126], [-6.042, -2.312, 22.127], [-3.03, -6.36, 23.351], [-3.072, -10.452, 23.313], [-3.064, -2.301, 23.331], [-4.372, -8.38, 23.94], [-4.416, -0.264, 23.877], [-4.376, -4.329, 23.934], [-1.364, -8.441, 25.024], [-1.392, -0.255, 25.043], [-1.34, -4.301, 25.049], [-4.223, -6.207, 26.503], [-4.386, -10.547, 26.267], [-4.477, -2.257, 26.361]]}, "structure_relaxed_in_r2scan": {"lattice_angstrom": [[-6.077, 0.0, 0.0], [0.0, -12.256, 0.0], [-2.119, -5.776, 42.903]], "species": ["Si", "Si", "Si", "Si", "Si", "Si", "O", "La", "Ga", "La", "La", "La", "La", "O", "O", "O", "O", "O", "O", "O", "O", "Ga", "Ga", "Ga", "O", "Ga", "O", "O", "O", "Ga", "Ga", "Ga", "Ga", "O", "O", "O", "O", "O", "O", "O", "O", "Ga", "Ga", "Ga", "Ga", "O", "O", "O", "O", "Ga", "Ga", "Ga", "Ga", "O", "O", "O", "O", "O", "O", "O", "O", "Ga", "Ga", "Ga", "Ga", "O", "O", "O", "O", "Ga", "Ga", "Ga", "Ga", "O", "O", "O", "O", "O", "O", "O", "O", "Ga", "Ga", "Ga", "Ga", "O", "O", "O", "O", "Ga", "Ga", "Ga", "Ga", "O", "O", "O", "O", "O", "O", "O", "O", "Ga", "Ga", "Ga", "Ga", "O", "O", "O", "O", "Ga", "Ga", "Ga", "Ga", "O", "O", "O", "O", "O", "O", "O", "O", "Ga", "Ga", "Ga", "Ga", "O", "O", "O", "O", "Ga", "Ga", "Ga", "Ga", "O", "O", "O", "O", "O", "O", "O", "O", "Ga", "Ga", "Ga", "Ga", "O", "O", "O", "O", "Ga", "Ga", "Ga", "Ga", "O", "O", "O", "O", "O", "O", "O", "O", "Ga", "Ga", "Ga", "Ga", "O", "O", "O", "O", "Ga", "Ga", "Ga", "Ga", "O", "O", "O", "O", "O", "O", "O", "La", "La", "La", "La", "O", "La", "O", "La", "O", "Si", "Si", "Si", "Si", "Si", "Si", "La", "La", "La", "La", "La", "La", "Si", "Si", "Si", "Si", "Si", "Si", "La", "La", "La", "La", "La", "La", "Si", "Si", "Si", "Si", "Si", "Si", "La", "La", "La", "La", "La", "La"], "cartesian_positions_angstrom": [[-5.101, -0.689, -15.36], [-5.836, -9.089, -15.319], [-5.361, -4.639, -15.236], [-3.892, -2.728, -14.971], [-4.197, -10.698, -14.728], [-3.736, -6.505, -14.637], [-1.77, -0.26, -13.763], [-0.801, -2.445, -13.586], [-3.508, -8.649, -13.315], [-0.501, -6.963, -13.063], [-0.588, -10.725, -12.755], [-3.675, -0.695, -12.497], [-3.99, -4.498, -12.325], [-4.908, -8.588, -12.004], [-1.807, -8.664, -11.985], [-5.46, -2.448, -11.799], [-2.533, -2.646, -11.767], [-2.844, -5.901, -10.732], [-5.83, -5.906, -10.856], [-1.718, -12.019, -10.771], [-4.736, -11.972, -10.692], [-4.719, -8.901, -10.212], [-1.712, -8.863, -10.147], [-5.818, -2.773, -10.044], [-0.186, -9.891, -9.978], [-2.724, -2.822, -9.941], [-4.296, -3.806, -9.796], [-3.205, -9.839, -9.802], [-1.214, -3.792, -9.679], [-1.29, -5.702, -9.67], [-0.179, -11.809, -9.57], [-3.16, -11.724, -9.512], [-4.379, -5.752, -9.496], [-1.472, -7.531, -8.878], [-4.546, -7.59, -8.874], [-6.081, -1.401, -8.823], [-3.034, -1.403, -8.816], [-3.028, -5.532, -8.046], [-1.538, -11.617, -8.1], [-4.556, -11.622, -8.073], [-6.005, -5.536, -8.116], [-4.58, -1.222, -7.398], [-2.991, -7.372, -7.406], [-6.036, -7.388, -7.432], [-1.541, -1.236, -7.389], [-4.596, -3.152, -7.104], [-6.043, -9.301, -7.141], [-1.559, -3.158, -7.066], [-2.992, -9.278, -7.089], [-4.516, -10.27, -6.805], [-3.082, -4.169, -6.794], [-1.481, -10.281, -6.801], [-0.036, -4.178, -6.832], [-4.531, -7.07, -6.26], [-3.056, -0.896, -6.244], [-1.474, -7.052, -6.26], [-0.022, -0.891, -6.247], [-4.553, -10.744, -5.028], [-3.046, -4.633, -5.018], [-1.512, -10.754, -5.027], [-0.004, -4.624, -5.039], [-4.557, -7.505, -4.484], [-3.038, -1.377, -4.484], [-1.519, -7.505, -4.484], [0.0, -1.377, -4.484], [-4.557, -2.371, -4.196], [-3.038, -8.498, -4.196], [-1.519, -2.371, -4.196], [0.0, -8.498, -4.196], [-4.557, -4.28, -3.866], [-3.038, -10.408, -3.866], [-1.519, -4.28, -3.866], [0.0, -10.408, -3.866], [-4.557, -6.171, -3.178], [-3.038, -0.043, -3.178], [-1.519, -6.171, -3.178], [0.0, -0.043, -3.178], [-4.557, -10.242, -2.462], [-3.038, -4.115, -2.462], [-1.519, -10.242, -2.462], [0.0, -4.115, -2.462], [-4.557, -12.133, -1.775], [-3.038, -6.005, -1.775], [-1.519, -12.133, -1.775], [0.0, -6.005, -1.775], [-4.557, -1.787, -1.445], [-3.038, -7.915, -1.445], [-1.519, -1.787, -1.445], [0.0, -7.915, -1.445], [-4.557, -8.908, -1.156], [-3.038, -2.78, -1.156], [-1.519, -8.908, -1.156], [0.0, -2.78, -1.156], [-4.557, -5.652, -0.616], [-3.038, -11.78, -0.616], [-1.519, -5.652, -0.616], [0.0, -11.78, -0.616], [-4.557, -9.376, 0.616], [-3.038, -3.248, 0.616], [-1.519, -9.376, 0.616], [0.0, -3.248, 0.616], [-4.557, -6.119, 1.156], [-3.038, -12.247, 1.156], [-1.519, -6.119, 1.156], [0.0, -12.247, 1.156], [-4.557, -0.985, 1.445], [-3.038, -7.113, 1.445], [-1.519, -0.985, 1.445], [0.0, -7.113, 1.445], [-4.557, -2.894, 1.775], [-3.038, -9.022, 1.775], [-1.519, -2.894, 1.775], [0.0, -9.022, 1.775], [-4.557, -4.785, 2.462], [-3.038, -10.913, 2.462], [-1.519, -4.785, 2.462], [0.0, -10.913, 2.462], [-4.557, -8.857, 3.178], [-3.038, -2.729, 3.178], [-1.519, -8.857, 3.178], [0.0, -2.729, 3.178], [-4.557, -10.747, 3.866], [-3.038, -4.619, 3.866], [-1.519, -10.747, 3.866], [0.0, -4.619, 3.866], [-4.557, -0.401, 4.196], [-3.038, -6.529, 4.196], [-1.519, -0.401, 4.196], [0.0, -6.529, 4.196], [-4.557, -7.522, 4.484], [-3.038, -1.394, 4.484], [-1.519, -7.522, 4.484], [0.0, -1.394, 4.484], [-4.561, -4.248, 5.016], [-3.037, -10.422, 5.049], [-1.526, -4.256, 5.016], [0.003, -10.411, 5.028], [-4.57, -7.996, 6.261], [-3.042, -1.85, 6.259], [-1.543, -8.046, 6.229], [0.006, -1.862, 6.252], [-6.061, -10.88, 6.798], [-1.556, -4.732, 6.791], [-4.591, -4.711, 6.797], [-3.016, -10.875, 6.836], [-0.026, -5.721, 7.021], [-3.082, -5.718, 7.063], [-4.544, -11.862, 7.147], [-1.498, -11.871, 7.138], [-0.035, -7.616, 7.385], [-1.52, -1.557, 7.4], [-3.044, -7.622, 7.404], [-4.564, -1.542, 7.423], [-1.56, -3.403, 8.087], [-6.078, -9.522, 8.098], [-4.571, -3.401, 8.117], [-3.067, -9.528, 8.163], [-1.538, -7.354, 8.671], [-0.056, -1.413, 8.823], [-3.13, -1.367, 8.855], [-4.58, -7.472, 8.846], [-4.591, -9.407, 9.356], [-3.011, -3.211, 9.524], [-6.042, -3.26, 9.618], [-1.483, -9.375, 9.689], [-5.961, -5.156, 9.76], [-4.913, -11.28, 9.897], [-2.947, -5.125, 9.885], [-1.88, -11.353, 9.886], [-0.366, -0.087, 10.047], [-1.397, -6.129, 10.016], [-3.395, -0.088, 10.179], [-4.474, -6.144, 10.158], [-1.493, -3.016, 10.752], [-4.5, -3.036, 10.818], [-4.098, -9.111, 11.107], [-0.346, -0.448, 11.831], [-1.3, -6.423, 11.838], [-3.676, -0.404, 11.952], [-4.214, -6.333, 11.952], [-2.597, -4.376, 12.494], [-5.184, -10.63, 12.575], [-2.566, -8.264, 12.628], [-5.377, -2.235, 12.929], [-1.167, -10.04, 12.944], [-2.019, -12.194, 13.444], [-0.707, -4.024, 13.684], [-5.718, -6.128, 13.676], [-5.922, -0.276, 14.625], [-3.147, -2.174, 15.164], [-2.828, -6.423, 15.197], [-3.425, -10.399, 15.277], [-4.514, -0.262, 15.648], [-4.413, -8.254, 15.521], [-4.081, -4.359, 15.528], [-1.278, -8.509, 16.752], [-1.199, -0.215, 16.874], [-1.119, -4.123, 16.451], [-4.367, -6.312, 17.958], [-4.432, -10.414, 18.124], [-4.36, -2.324, 18.06], [-1.381, -6.33, 19.136], [-1.447, -10.429, 19.236], [-1.384, -2.298, 19.169], [-6.052, -8.337, 19.761], [-6.051, -0.264, 19.814], [-6.047, -4.334, 19.733], [-3.005, -8.368, 21.006], [-3.017, -0.243, 21.022], [-3.006, -4.327, 21.0], [-6.063, -6.352, 22.183], [-6.057, -10.425, 22.21], [-6.077, -2.282, 22.204], [-3.003, -6.342, 23.438], [-2.991, -10.448, 23.439], [-3.026, -2.29, 23.454], [-4.42, -8.372, 24.003], [-4.455, -0.233, 23.979], [-4.425, -4.308, 24.006], [-1.336, -8.402, 25.173], [-1.41, -0.291, 25.309], [-1.344, -4.333, 25.16], [-4.224, -6.113, 26.7], [-4.298, -10.508, 26.419], [-4.58, -2.216, 26.449]]}}, {"contact_face": "(100)", "contact_strains_percent": [5.2, -3.1], "area_angstrom2": 74.5, "formula": "Ga64La24O106Si18", "electron_barrier_eV": -0.08, "hole_barrier_eV": 4.27, "interface_energy_J_per_m2": -3.26, "k_mesh": [4, 4, 1], "largest_force_eV_per_angstrom": 0.091, "relaxation_settled": true, "thickest_mixed_layer_angstrom": 0.7, "contact_atoms": 42, "contact_atoms_over_3.6_angstrom_from_the_semiconductors": 20, "structure_from_the_learned_potential": {"lattice_angstrom": [[4.557, 6.128, 0.0], [-7.596, 6.128, 0.0], [0.875, 1.851, 38.389]], "species": ["Si", "Si", "Si", "Si", "Si", "Si", "La", "La", "O", "La", "La", "La", "La", "O", "O", "O", "O", "O", "O", "O", "O", "Ga", "Ga", "O", "Ga", "Ga", "O", "O", "O", "Ga", "Ga", "Ga", "Ga", "O", "O", "O", "O", "O", "O", "O", "O", "Ga", "Ga", "Ga", "Ga", "O", "O", "O", "O", "Ga", "Ga", "Ga", "Ga", "O", "O", "O", "O", "O", "O", "O", "O", "Ga", "Ga", "Ga", "Ga", "O", "O", "O", "O", "Ga", "Ga", "Ga", "Ga", "O", "O", "O", "O", "O", "O", "O", "O", "Ga", "Ga", "Ga", "Ga", "O", "O", "O", "O", "Ga", "Ga", "Ga", "Ga", "O", "O", "O", "O", "O", "O", "O", "O", "Ga", "Ga", "Ga", "Ga", "O", "O", "O", "O", "Ga", "Ga", "Ga", "Ga", "O", "O", "O", "O", "O", "O", "O", "O", "Ga", "Ga", "Ga", "Ga", "O", "O", "O", "O", "Ga", "Ga", "Ga", "Ga", "O", "O", "O", "O", "O", "O", "O", "O", "Ga", "Ga", "Ga", "Ga", "O", "O", "O", "O", "Ga", "Ga", "Ga", "Ga", "O", "O", "O", "O", "O", "O", "O", "O", "Ga", "Ga", "Ga", "Ga", "O", "O", "O", "Ga", "O", "Ga", "Ga", "Ga", "O", "O", "O", "O", "O", "O", "O", "O", "La", "La", "La", "La", "O", "La", "La", "Si", "Si", "Si", "Si", "Si", "Si", "La", "La", "La", "La", "La", "La", "Si", "Si", "Si", "Si", "Si", "Si", "La", "La", "La", "La", "La", "La"], "cartesian_positions_angstrom": [[4.375, 6.149, -15.384], [-3.806, 6.107, -15.263], [0.346, 6.174, -15.23], [2.453, 7.498, -14.895], [-5.743, 7.491, -14.896], [-1.461, 7.778, -14.791], [2.402, 4.726, -13.463], [-1.378, 10.689, -13.449], [-1.619, 7.553, -13.072], [-1.932, 5.114, -12.894], [-3.989, 7.777, -12.389], [-0.055, 1.484, -12.371], [0.766, 7.76, -12.362], [-3.195, 10.009, -12.001], [1.532, 3.237, -11.931], [-4.31, 3.895, -11.913], [-1.579, 3.177, -11.851], [2.961, 6.376, -10.882], [-6.055, 6.401, -10.856], [-3.023, 6.228, -10.827], [-0.04, 6.138, -10.831], [-2.973, 9.617, -10.191], [-0.026, 9.62, -10.119], [-1.499, 8.511, -10.096], [1.556, 3.287, -10.085], [-1.589, 3.224, -9.983], [-4.436, 8.474, -9.943], [1.374, 8.413, -9.883], [0.003, 2.304, -9.829], [-1.519, 6.562, -9.604], [1.494, 6.47, -9.555], [-4.553, 6.562, -9.506], [0.006, 0.415, -9.476], [1.548, 4.649, -8.873], [-3.017, 10.852, -8.868], [-1.557, 4.663, -8.862], [-4.579, 4.741, -8.824], [-3.014, 6.75, -8.176], [-0.02, 6.705, -8.176], [3.025, 6.732, -8.158], [-6.066, 6.764, -8.14], [-0.022, 4.854, -7.399], [-3.025, 4.868, -7.394], [3.029, 4.853, -7.387], [-1.505, 10.993, -7.37], [-1.508, 9.063, -7.239], [-3.038, 2.933, -7.197], [-4.554, 9.066, -7.203], [-0.013, 2.937, -7.171], [0.0, 8.06, -6.835], [-3.027, 8.082, -6.828], [-1.53, 1.94, -6.8], [-6.076, 8.098, -6.795], [-3.039, 11.332, -6.287], [-4.545, 5.221, -6.275], [1.508, 5.201, -6.288], [-1.522, 5.219, -6.276], [-0.001, 7.618, -5.073], [-1.52, 1.468, -5.056], [-3.037, 7.627, -5.071], [-6.077, 7.608, -5.056], [-3.038, 10.878, -4.484], [-4.557, 4.751, -4.484], [1.519, 4.751, -4.484], [-1.519, 4.751, -4.484], [0.0, 3.757, -4.196], [-4.557, 9.885, -4.196], [-3.038, 3.757, -4.196], [-1.519, 9.885, -4.196], [0.0, 1.848, -3.866], [-4.557, 7.976, -3.866], [1.519, 7.976, -3.866], [-1.519, 7.976, -3.866], [-3.038, 12.213, -3.178], [-4.557, 6.085, -3.178], [1.519, 6.085, -3.178], [-1.519, 6.085, -3.178], [0.0, 8.141, -2.462], [-1.519, 2.013, -2.462], [-3.038, 8.141, -2.462], [-6.076, 8.141, -2.462], [0.0, 6.251, -1.775], [3.038, 6.251, -1.775], [-3.038, 6.251, -1.775], [-6.076, 6.251, -1.775], [0.0, 4.341, -1.445], [3.038, 4.341, -1.445], [-3.038, 4.341, -1.445], [-1.519, 10.469, -1.445], [0.0, 9.476, -1.156], [-1.519, 3.348, -1.156], [-3.038, 9.476, -1.156], [1.519, 3.348, -1.156], [0.0, 0.476, -0.616], [-4.557, 6.604, -0.616], [1.519, 6.604, -0.616], [-1.519, 6.604, -0.616], [0.0, 9.008, 0.616], [-1.519, 2.88, 0.616], [-3.038, 9.008, 0.616], [1.519, 2.88, 0.616], [0.0, 0.008, 1.156], [-4.557, 6.136, 1.156], [1.519, 6.136, 1.156], [-1.519, 6.136, 1.156], [0.0, 5.143, 1.445], [3.038, 5.143, 1.445], [-3.038, 5.143, 1.445], [-6.076, 5.143, 1.445], [0.0, 3.233, 1.775], [-4.557, 9.361, 1.775], [-3.038, 3.233, 1.775], [-1.519, 9.361, 1.775], [0.0, 1.343, 2.462], [-4.557, 7.471, 2.462], [1.519, 7.471, 2.462], [-1.519, 7.471, 2.462], [0.0, 9.527, 3.178], [-1.519, 3.399, 3.178], [-3.038, 9.527, 3.178], [1.519, 3.399, 3.178], [0.0, 7.636, 3.866], [-1.519, 1.509, 3.866], [-3.038, 7.636, 3.866], [-6.076, 7.636, 3.866], [0.0, 5.727, 4.196], [3.038, 5.727, 4.196], [-3.038, 5.727, 4.196], [-6.076, 5.727, 4.196], [-4.557, 4.734, 4.484], [-1.519, 4.734, 4.484], [-3.038, 10.861, 4.484], [1.519, 4.734, 4.484], [-0.001, 1.889, 5.073], [-4.556, 8.0, 5.08], [1.519, 8.002, 5.046], [-1.516, 7.985, 5.073], [-4.583, 4.272, 6.269], [-1.517, 4.274, 6.291], [-3.032, 10.403, 6.281], [1.535, 4.292, 6.309], [1.512, 7.459, 6.757], [0.018, 1.43, 6.822], [-1.522, 7.529, 6.826], [-4.555, 7.58, 6.848], [3.057, 6.551, 7.199], [-0.008, 6.522, 7.2], [-6.068, 6.571, 7.209], [-3.048, 6.563, 7.234], [-3.065, 4.647, 7.334], [-1.528, 10.762, 7.398], [0.014, 4.615, 7.415], [3.074, 4.626, 7.421], [-3.09, 2.707, 8.059], [-1.522, 8.861, 8.171], [-4.506, 8.922, 8.202], [0.017, 2.755, 8.227], [-4.5, 4.745, 8.815], [-2.945, 10.961, 8.864], [-1.502, 4.744, 8.864], [1.535, 4.827, 8.93], [-1.65, 2.889, 9.304], [0.002, 9.048, 9.503], [-2.965, 9.033, 9.605], [1.655, 3.049, 9.69], [3.127, 7.211, 9.849], [-5.847, 7.215, 9.894], [-0.057, 7.128, 9.934], [-7.436, 6.269, 9.988], [-2.983, 7.079, 10.094], [1.561, 6.219, 10.114], [-4.462, 5.981, 10.131], [-1.511, 5.973, 10.202], [-2.972, 3.08, 10.768], [-1.443, 9.358, 10.823], [-4.337, 9.489, 10.877], [0.512, 3.129, 11.285], [-7.475, 6.3, 11.854], [-4.743, 5.545, 11.913], [1.591, 6.309, 11.951], [-1.26, 5.56, 11.993], [-1.344, 1.917, 12.369], [-5.235, 7.827, 12.408], [-0.461, 7.806, 12.416], [-2.524, 10.467, 12.828], [-2.82, 8.001, 13.082], [0.762, 4.688, 13.379], [-3.09, 4.96, 13.483], [-2.976, 7.824, 14.804], [1.296, 8.145, 14.895], [0.676, 1.963, 14.936], [-4.793, 9.43, 15.223], [-0.669, 9.5, 15.258], [-1.227, 3.354, 15.374], [3.124, 6.307, 16.505], [-5.045, 6.332, 16.549], [-0.903, 6.436, 16.57], [0.861, 3.33, 17.732], [-2.706, 9.435, 17.706], [-3.206, 3.344, 17.741], [-7.099, 6.298, 18.923], [-2.998, 6.36, 18.913], [1.048, 6.356, 18.923], [-1.043, 5.012, 19.48], [2.969, 4.963, 19.478], [-5.135, 4.955, 19.49], [-1.399, 1.874, 20.669], [-4.927, 7.991, 20.65], [-0.872, 8.014, 20.716], [0.882, 5.022, 21.884], [-2.66, 11.026, 21.832], [-3.097, 4.998, 21.858]]}, "structure_relaxed_in_r2scan": {"lattice_angstrom": [[4.557, 6.128, 0.0], [-7.596, 6.128, 0.0], [0.829, 1.779, 38.531]], "species": ["Si", "Si", "Si", "Si", "Si", "Si", "La", "La", "O", "La", "La", "La", "La", "O", "O", "O", "O", "O", "O", "O", "O", "Ga", "Ga", "O", "Ga", "Ga", "O", "O", "O", "Ga", "Ga", "Ga", "Ga", "O", "O", "O", "O", "O", "O", "O", "O", "Ga", "Ga", "Ga", "Ga", "O", "O", "O", "O", "Ga", "Ga", "Ga", "Ga", "O", "O", "O", "O", "O", "O", "O", "O", "Ga", "Ga", "Ga", "Ga", "O", "O", "O", "O", "Ga", "Ga", "Ga", "Ga", "O", "O", "O", "O", "O", "O", "O", "O", "Ga", "Ga", "Ga", "Ga", "O", "O", "O", "O", "Ga", "Ga", "Ga", "Ga", "O", "O", "O", "O", "O", "O", "O", "O", "Ga", "Ga", "Ga", "Ga", "O", "O", "O", "O", "Ga", "Ga", "Ga", "Ga", "O", "O", "O", "O", "O", "O", "O", "O", "Ga", "Ga", "Ga", "Ga", "O", "O", "O", "O", "Ga", "Ga", "Ga", "Ga", "O", "O", "O", "O", "O", "O", "O", "O", "Ga", "Ga", "Ga", "Ga", "O", "O", "O", "O", "Ga", "Ga", "Ga", "Ga", "O", "O", "O", "O", "O", "O", "O", "O", "Ga", "Ga", "Ga", "Ga", "O", "O", "O", "Ga", "O", "Ga", "Ga", "Ga", "O", "O", "O", "O", "O", "O", "O", "O", "La", "La", "La", "La", "O", "La", "La", "Si", "Si", "Si", "Si", "Si", "Si", "La", "La", "La", "La", "La", "La", "Si", "Si", "Si", "Si", "Si", "Si", "La", "La", "La", "La", "La", "La"], "cartesian_positions_angstrom": [[4.401, 6.186, -15.394], [-3.807, 6.143, -15.353], [0.4, 6.234, -15.344], [2.527, 7.589, -14.909], [-5.716, 7.555, -14.904], [-1.404, 7.894, -14.782], [2.445, 4.761, -13.42], [-1.366, 10.732, -13.424], [-1.593, 7.42, -13.097], [-1.786, 5.004, -13.306], [-3.907, 7.734, -12.428], [-0.037, 1.54, -12.435], [0.775, 7.761, -12.4], [-3.169, 9.986, -11.942], [1.54, 3.274, -11.909], [-4.426, 3.819, -11.858], [-1.594, 3.251, -11.879], [2.999, 6.362, -10.822], [-6.078, 6.381, -10.799], [-3.054, 6.23, -10.751], [0.004, 6.182, -10.752], [-3.0, 9.594, -10.155], [-0.038, 9.574, -10.08], [-1.528, 8.5, -9.962], [1.545, 3.286, -10.084], [-1.585, 3.28, -10.048], [-4.463, 8.471, -9.892], [1.41, 8.435, -9.845], [-0.016, 2.325, -9.816], [-1.526, 6.55, -9.639], [1.509, 6.492, -9.549], [-4.561, 6.546, -9.534], [-0.009, 0.411, -9.532], [1.544, 4.648, -8.841], [-3.029, 10.85, -8.825], [-1.546, 4.666, -8.839], [-4.588, 4.722, -8.786], [-3.031, 6.738, -8.121], [-0.012, 6.712, -8.125], [3.02, 6.73, -8.119], [-6.076, 6.757, -8.11], [-0.019, 4.863, -7.416], [-3.032, 4.883, -7.402], [3.029, 4.863, -7.397], [-1.515, 11.01, -7.38], [-1.515, 9.08, -7.137], [-3.045, 2.951, -7.12], [-4.555, 9.078, -7.122], [-0.011, 2.95, -7.107], [-0.003, 8.064, -6.828], [-3.032, 8.076, -6.824], [-1.53, 1.947, -6.809], [-6.079, 8.091, -6.803], [-3.044, 11.344, -6.258], [-4.553, 5.227, -6.249], [1.508, 5.203, -6.265], [-1.521, 5.215, -6.256], [-0.0, 7.63, -5.04], [-1.521, 1.492, -5.033], [-3.038, 7.635, -5.038], [-6.077, 7.626, -5.031], [-3.038, 10.878, -4.484], [-4.557, 4.751, -4.484], [1.519, 4.751, -4.484], [-1.519, 4.751, -4.484], [0.0, 3.757, -4.196], [-4.557, 9.885, -4.196], [-3.038, 3.757, -4.196], [-1.519, 9.885, -4.196], [0.0, 1.848, -3.866], [-4.557, 7.976, -3.866], [1.519, 7.976, -3.866], [-1.519, 7.976, -3.866], [-3.038, 12.213, -3.178], [-4.557, 6.085, -3.178], [1.519, 6.085, -3.178], [-1.519, 6.085, -3.178], [0.0, 8.141, -2.462], [-1.519, 2.013, -2.462], [-3.038, 8.141, -2.462], [-6.076, 8.141, -2.462], [0.0, 6.251, -1.775], [3.038, 6.251, -1.775], [-3.038, 6.251, -1.775], [-6.076, 6.251, -1.775], [0.0, 4.341, -1.445], [3.038, 4.341, -1.445], [-3.038, 4.341, -1.445], [-1.519, 10.469, -1.445], [0.0, 9.476, -1.156], [-1.519, 3.348, -1.156], [-3.038, 9.476, -1.156], [1.519, 3.348, -1.156], [0.0, 0.476, -0.616], [-4.557, 6.604, -0.616], [1.519, 6.604, -0.616], [-1.519, 6.604, -0.616], [0.0, 9.008, 0.616], [-1.519, 2.88, 0.616], [-3.038, 9.008, 0.616], [1.519, 2.88, 0.616], [0.0, 0.008, 1.156], [-4.557, 6.136, 1.156], [1.519, 6.136, 1.156], [-1.519, 6.136, 1.156], [0.0, 5.143, 1.445], [3.038, 5.143, 1.445], [-3.038, 5.143, 1.445], [-6.076, 5.143, 1.445], [0.0, 3.233, 1.775], [-4.557, 9.361, 1.775], [-3.038, 3.233, 1.775], [-1.519, 9.361, 1.775], [0.0, 1.343, 2.462], [-4.557, 7.471, 2.462], [1.519, 7.471, 2.462], [-1.519, 7.471, 2.462], [0.0, 9.527, 3.178], [-1.519, 3.399, 3.178], [-3.038, 9.527, 3.178], [1.519, 3.399, 3.178], [0.0, 7.636, 3.866], [-1.519, 1.509, 3.866], [-3.038, 7.636, 3.866], [-6.076, 7.636, 3.866], [0.0, 5.727, 4.196], [3.038, 5.727, 4.196], [-3.038, 5.727, 4.196], [-6.076, 5.727, 4.196], [-4.557, 4.734, 4.484], [-1.519, 4.734, 4.484], [-3.038, 10.861, 4.484], [1.519, 4.734, 4.484], [0.004, 1.866, 5.032], [-4.554, 7.982, 5.041], [1.523, 7.987, 5.03], [-1.517, 7.976, 5.04], [-4.551, 4.258, 6.251], [-1.501, 4.27, 6.26], [-3.022, 10.398, 6.258], [1.544, 4.283, 6.266], [1.536, 7.524, 6.802], [0.024, 1.416, 6.809], [-1.512, 7.537, 6.826], [-4.542, 7.553, 6.832], [3.064, 6.538, 7.108], [0.012, 6.536, 7.127], [-6.058, 6.538, 7.127], [-3.029, 6.535, 7.146], [-3.027, 4.605, 7.377], [-1.511, 10.733, 7.402], [0.026, 4.624, 7.396], [3.074, 4.624, 7.415], [-3.015, 2.731, 8.111], [-1.506, 8.874, 8.131], [-4.518, 8.906, 8.132], [0.045, 2.759, 8.124], [-4.5, 4.762, 8.79], [-2.978, 10.949, 8.84], [-1.499, 4.767, 8.825], [1.53, 4.841, 8.845], [-1.476, 2.954, 9.528], [0.039, 9.071, 9.534], [-2.99, 9.062, 9.639], [1.575, 3.002, 9.557], [3.101, 7.173, 9.808], [-5.912, 7.186, 9.85], [-0.05, 7.148, 9.89], [-7.482, 6.223, 10.028], [-2.991, 7.112, 9.982], [1.543, 6.211, 10.076], [-4.476, 6.03, 10.086], [-1.513, 6.023, 10.153], [-2.997, 3.105, 10.805], [-1.466, 9.381, 10.766], [-4.509, 9.441, 10.767], [0.089, 3.131, 10.826], [-7.471, 6.241, 11.862], [-4.655, 5.641, 11.866], [1.558, 6.234, 11.903], [-1.316, 5.619, 11.934], [-1.409, 1.824, 12.432], [-5.26, 7.842, 12.4], [-0.549, 7.863, 12.42], [-2.669, 10.561, 13.198], [-2.883, 8.141, 13.078], [0.67, 4.709, 13.388], [-3.109, 4.896, 13.42], [-3.061, 7.725, 14.777], [1.244, 8.069, 14.901], [0.606, 1.92, 14.904], [-4.859, 9.389, 15.317], [-0.672, 9.473, 15.322], [-1.273, 3.315, 15.376], [3.102, 6.258, 16.517], [-5.07, 6.288, 16.535], [-0.942, 6.357, 16.531], [0.805, 3.275, 17.762], [-2.734, 9.357, 17.691], [-3.227, 3.273, 17.783], [-7.105, 6.314, 18.957], [-3.04, 6.363, 18.954], [1.019, 6.357, 18.965], [-1.083, 4.973, 19.553], [2.954, 4.933, 19.539], [-5.148, 4.923, 19.559], [-1.398, 1.886, 20.748], [-4.965, 8.012, 20.729], [-0.898, 8.052, 20.823], [0.874, 5.011, 21.984], [-2.69, 11.048, 21.984], [-3.123, 4.988, 21.98]]}}], "notes_on_the_results": {"notes": ["in cell 1 one or more of the contact's atoms have at least four O neighbours, as in their oxide, which the mixed layer's thickness can miss; the barrier is that of this reacted interface", "in cells 1 and 2 the two interfaces together hold much more O than the semiconductor's formula gives, as the search could add and remove atoms; a real contact with less O to draw on could have another barrier", "at electron barriers under 0.31 eV the Fermi level is inside r²SCAN's own conduction band, whose electrons may hold the barrier up", "in 1 of its 2 cells the two crystals have mixed, so the interface isn't abrupt: the barrier there is that of the mixed layer found, and not of the contact's own crystal and face, and the interface energy includes the heat of that reaction, as far as this thin cell and short search let it go", "the search could add or remove atoms at the chemical potentials given, as if from a reservoir, and the interface energy includes what that gained; had the two crystals been their only source, with pure elements left over, the same cells would give −0.93 J/m², or less if those elements reacted in turn", "the valence edge is the highest level on the k-mesh, without spin–orbit coupling, so the gap and the hole barrier may be a little over this method's converged values"]}, "run_times": ["structure search with the learned potential PET-MAD, 2 runs (212 to 225 atoms): 1,432 to 1,504 s each on 16 vCPUs (AMD EPYC).", "r²SCAN relaxation, 2 runs (212 to 225 atoms): 459 to 624 s each on 16 vCPUs (Intel Xeon).", "r²SCAN single point (225 atoms): 1,324 s on 16 vCPUs (AMD EPYC).", "r²SCAN single point (212 atoms): 287 s on 16 vCPUs (AMD EPYC)."]}